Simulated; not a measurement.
{"formula": "Sm2O2(CN2)", "space_group": "P-3m1", "property": "point defect", "of": {"defect": "Zr on Sm's site"}, "method": {"name": "HSE06 supercell at one k-point, with the atoms held where r²SCAN left them after a search in PBEsol, and corrected for its size", "program": "VASP 6.6.1, with our DFT code for the band gap and the permittivities, and pydefect 0.10.1 for the correction"}, "notes": ["Charges from +2 to −1 were calculated, in a supercell of 63 atoms whose images lie 10.6 Å apart. There, at one mean-value k-point, away from Γ, VASP relaxed 13 defect structures with PBEsol, and then, with r²SCAN, the best at each charge that the defect held. A relaxation stops, often at its first step in the second functional, once it is predicted to gain under 4 meV more in the first or 8 meV in the second, and that gain is counted. One that runs out of steps may have up to 50 meV left. The size correction (after Kumagai and Oba) uses a static permittivity of 10.5 to 12.1 by axis.", "VASP then ran HSE06 on four of the defect's structures and on the perfect cell, with the atoms held. Those are the states that were stable in r²SCAN or might become so, with any other spin that lay lowest in PBEsol but that neither of the two could hold, and the hybrid hasn't tested any other charge. The valence-band top is the perfect cell's highest level, moved by r²SCAN's step from its k-point to the true top, and the gap of 5.0 eV is HSE06's by our DFT code. The 4f electrons of Sm are held in the core, so any band edge, level or trapping that they would bring is left out.", "Where Zr has a partly filled d or f shell, its levels are less sure, since its structures and spins come from semilocal functionals, and a hybrid too can misplace such a shell.", "Each charge's spin was chosen at a k-point that splits degenerate levels, and in PBEsol unless another came close there, so a higher one may be the true one. Only the nearest neighbours are listed, so longer bonds may be left out.", "The remaining notes are on the crystal's structure and ground state.", "Sm is calculated as trivalent, with its 4f electrons held in the core, so their moment and levels are left out. Its PAW file is pslibrary's, regenerated with an added f projector that was set by agreement with VASP.", "Sm's empty 4f level may really lie below the conduction band, and narrow the gap.", "The gap in r²SCAN is usually too narrow, unless a real 4f level lies inside it."], "caution": "Some of these results are doubtful; see the notes after them.", "structure": {"cell": {"a": 3.828, "c": 8.269}, "sites": [["Sm", "2d", "1/3", "2/3", 0.3207], ["C", "1a", 0, 0, 0], ["O", "2d", "1/3", "2/3", 0.6031], ["N", "2c", 0, 0, 0.1485]], "relaxed_in": "r²SCAN", "starting_structure": "a calculated one from the Materials Project"}, "values": {"host_band_gap_eV": 5.05, "stable_charges": [1, 0, -1], "transition_levels": [{"charges": "+1/0", "above_valence_band_eV": 4.45, "below_conduction_band_eV": 0.6}, {"charges": "0/-1", "above_valence_band_eV": 4.61, "below_conduction_band_eV": 0.44}]}, "ground_state": {"method": "r²SCAN", "program": "our DFT code", "energy_above_hull_meV_per_atom": 0, "magnetic_order_without_4f_moments": "none"}, "notes_on_the_results": {"notes": ["As the Fermi level rises through the gap, the defect's charge goes from +1 to 0, then −1. (+1/0) lies 4.45 eV above the valence-band top and 0.60 eV below the conduction-band bottom. (0/−1) lies 4.61 eV above the valence-band top and 0.44 eV below the conduction-band bottom.", "Counting from the valence-band top, the study from r²SCAN's energies, in the same gap, has (+1/0) at 4.16 eV; (0/−1) unsettled at 4.94 eV. That study's energy at a charge of 0 isn't plain r²SCAN's, whose self-interaction tends to spread a carrier. The trapped electron's energy is taken from its orbital, as calculated in the same structure without that carrier.", "At a charge of +1, it has 4 O at 2.08 to 2.14 Å and 3 N at 2.50 Å, where Sm had 4 O at 2.30 to 2.34 Å and 3 N at 2.63 Å. At a charge of 0, with one unpaired electron and 69% of the atoms' spin on one Zr, it has 4 O at 2.16 to 2.23 Å and 3 N at 2.41 to 2.60 Å, where Sm had 4 O at 2.30 to 2.34 Å and 3 N at 2.63 Å. At a charge of −1, it has 4 O at 2.09 to 2.28 Å and 3 N at 2.35 to 2.79 Å, where Sm had 4 O at 2.30 to 2.34 Å and 3 N at 2.63 Å, and lies 0.3 Å off the site.", "With self-interaction taken out, the study in r²SCAN traps an electron 0.89 eV from the conduction-band bottom, at a charge of 0. Methods can differ by half an eV or more on such a carrier, even on one structure.", "The charge 0 is stable by only 0.08 eV, which is within this method's error, so it may not be stable at all. HSE06 often makes so wide a gap too narrow, by a few tenths of an eV or, in the widest, by over 2 eV, so levels may lie further from one edge or both than is given, and one just inside the true gap may be missed."], "on_the_method": {"known_error": "Twenty donors' levels were 0.13 eV from measured ones on average, but the eight deeper than 0.1 eV were 0.3 off and the worst 1.2."}}, "run_times": {"this_property": ["Our DFT code, r²SCAN single point (7 atoms, 108 k-points): 4 s on 4 vCPUs (Intel Xeon).", "Our DFT code, HSE06 single point with band energies (7 atoms, 75 k-points, bands at 2 k-points): 15 s on 16 vCPUs (Intel Xeon).", "Our DFT code, r²SCAN single point with band energies (7 atoms, 243 k-points, bands at 4 k-points): 6 s on 4 vCPUs (Intel Xeon).", "Our DFT code, r²SCAN DFPT Γ-point phonons, permittivity and Born charges with their ground state (7 atoms, 108 k-points, 144-point k-mesh for the field's response in a reduced basis, 400-point k-mesh for the sum of the electric susceptibility): 2.1 min on 4 vCPUs (AMD EPYC).", "pydefect, finite-size charge corrections, 21 runs: 2 to 4 s each on 4 vCPUs, summing to 51 s.", "Its runs, timed or not, include those on the perfect crystal, and the semilocal search for the defect's structures."]}}